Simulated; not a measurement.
{"formula": "AgMg5S6", "space_group": "C2/m", "property": "Bader charges", "method": {"name": "r²SCAN, with Bader's analysis of the density", "program": "our DFT code", "known_error": "In our tests on over 100 crystals, our DFT code's and VASP's mean charges of an element differed by 0.01 e in the median, and by about 0.3 e at most, in perchlorates, where our DFT code's match a calculation with all the electrons."}, "notes": ["Sites are numbered by element in the order of the structure's list, and are given only where an element's atoms differ by 0.05 e or more.", "A Bader charge is not an oxidation state: in a salt it's usually smaller, and in an alloy it also counts how the atoms share the space.", "Our own script averages the atoms' charges, and gives any maximum of the density on a bond between two like atoms of a non-metal or metalloid to those atoms.", "Electrons between the atoms, as in an electride, count as an atom's unless the density has a maximum there."], "structure": {"cell": {"a": 6.472, "b": 11.02, "c": 6.476, "beta": 111.34}, "sites": [["Ag", "2a", 0, 0, 0], ["Mg", "2d", 0, 0.5, 0.5], ["Mg", "4g", 0, 0.3351, 0], ["Mg", "4h", 0, 0.1605, 0.5], ["S", "4i", 0.2663, 0, 0.7378], ["S", "8j", 0.2452, 0.1685, 0.2496]], "relaxed_in": "r²SCAN", "starting_structure": "a calculated one from the Alexandria database"}, "values": {"mean_charges_e": {"Ag": 0.59, "Mg": 1.71, "S": -1.52}, "charges_of_unlike_sites_e": {"S1": -1.62, "S2": -1.47}, "mean_basin_volumes_Å3": {"Ag": 16.6, "Mg": 5.7, "S": 28.3}}, "ground_state": {"method": "r²SCAN", "program": "our DFT code", "energy_above_hull_meV_per_atom": 71, "magnetic_order": "none"}, "notes_on_the_results": {"notes": ["The remaining notes are on the crystal's structure and ground state.", "The ground state's Fermi level lies about 0.6 eV below a gap of about 2.3 eV, with 1 hole between them for every 12 atoms."]}, "run_times": {"this_property": ["Our DFT code, r²SCAN single point with Bader charges (12 atoms, 448 k-points): 15 s on 16 vCPUs (AMD EPYC)."]}}